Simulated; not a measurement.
{"formula": "Pb3O2(SO4)", "space_group": "P2_1/m", "property": "Bader charges", "method": {"name": "r²SCAN+rVV10, with Bader's analysis of the density", "program": "our DFT code", "known_error": "In our tests on over 100 crystals, our DFT code's and VASP's mean charges of an element differed by 0.01 e in the median, and by about 0.3 e at most, in perchlorates, where our DFT code's match a calculation with all the electrons."}, "notes": ["Sites are numbered by element in the order of the structure's list, and are given only where an element's atoms differ by 0.05 e or more.", "A Bader charge is not an oxidation state: in a salt it's usually smaller, and in an alloy it also counts how the atoms share the space.", "Our own script averages the atoms' charges, and gives any maximum of the density on a bond between two like atoms of a non-metal or metalloid to those atoms.", "The values leave out spin–orbit coupling.", "The remaining notes are on the crystal's structure and ground state.", "The gap in r²SCAN+rVV10 is typically 20 to 30% too narrow, by our tests.", "With spin–orbit coupling a gap in r²SCAN+rVV10 is usually too narrow, so it needn't be nearer the real one than the gap without."], "structure": {"cell": {"a": 7.12, "b": 5.747, "c": 7.996, "beta": 101.55}, "sites": [["Pb", "2e", 0.0829, 0.25, 0.373], ["Pb", "2e", 0.225, 0.25, 0.8473], ["Pb", "2e", 0.6035, 0.25, 0.4166], ["S", "2e", 0.6993, 0.25, 0.859], ["O", "2e", 0.8216, 0.25, 0.726], ["O", "2e", 0.8241, 0.25, 0.0294], ["O", "4f", 0.1762, 0.0011, 0.6198], ["O", "4f", 0.4267, 0.5412, 0.1653]], "relaxed_in": "r²SCAN+rVV10", "starting_structure": "a measured one from the Crystallography Open Database"}, "values": {"mean_charges_e": {"Pb": 1.38, "S": 4.03, "O": -1.36}, "charges_of_unlike_sites_e": {"Pb1": 1.36, "Pb2": 1.45, "Pb3": 1.33, "O1": -1.42, "O2": -1.44, "O3": -1.22, "O4": -1.43}, "mean_basin_volumes_Å3": {"Pb": 23.1, "S": 3.6, "O": 14.6}}, "ground_state": {"method": "r²SCAN+rVV10", "program": "our DFT code", "energy_above_hull_meV_per_atom": 4, "magnetic_order": "none"}, "run_times": {"this_property": ["Our DFT code, r²SCAN+rVV10 single point with Bader charges (20 atoms, 120 k-points): 24 s on 16 vCPUs (AMD EPYC)."]}}